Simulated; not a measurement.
{"formula": "Li3P7", "space_group": "P2_12_12_1", "property": "Bader charges", "method": {"name": "r²SCAN, with Bader's analysis of the density", "program": "our DFT code", "known_error": "In our tests on over 100 crystals, our DFT code's and VASP's mean charges of an element differed by 0.01 e in the median, and by about 0.3 e at most, in perchlorates, where our DFT code's match a calculation with all the electrons."}, "notes": ["Sites are numbered by element in the order of the structure's list, and are given only where an element's atoms differ by 0.05 e or more.", "A Bader charge is not an oxidation state: in a salt it's usually smaller, and in an alloy it also counts how the atoms share the space.", "Our own script averages the atoms' charges, and gives any maximum of the density on a bond between two like atoms of a non-metal or metalloid to those atoms.", "The remaining notes are on the crystal's structure and ground state.", "The gap in r²SCAN is typically 20 to 30% too narrow, by our tests."], "structure": {"cell": {"a": 7.625, "b": 9.831, "c": 10.536}, "sites": [["Li", "4a", 0.0703, 0.0255, 0.0147], ["Li", "4a", 0.0977, 0.801, 0.8093], ["Li", "4a", 0.1508, 0.6929, 0.3161], ["P", "4a", 0.0334, 0.9298, 0.2343], ["P", "4a", 0.0339, 0.9436, 0.566], ["P", "4a", 0.0945, 0.6334, 0.0048], ["P", "4a", 0.1265, 0.2816, 0.0046], ["P", "4a", 0.1366, 0.0483, 0.3882], ["P", "4a", 0.1841, 0.4287, 0.6178], ["P", "4a", 0.218, 0.3747, 0.1805]], "relaxed_in": "r²SCAN", "starting_structure": "a calculated one from the Materials Project"}, "values": {"mean_charges_e": {"Li": 0.89, "P": -0.38}, "charges_of_unlike_sites_e": {"P1": -0.54, "P2": -0.2, "P3": -0.18, "P4": -0.57, "P5": -0.37, "P6": -0.61, "P7": -0.19}, "mean_basin_volumes_Å3": {"Li": 4.0, "P": 26.5}}, "ground_state": {"method": "r²SCAN", "program": "our DFT code", "energy_above_hull_meV_per_atom": 3, "magnetic_order": "none"}, "run_times": {"this_property": ["Our DFT code, r²SCAN single point with Bader charges (40 atoms, 54 k-points): 26 s on 16 vCPUs (AMD EPYC)."]}}